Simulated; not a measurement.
{"formula": "VN", "space_group": "I4_1md", "property": "Seebeck coefficient against doping and temperature", "of": {"carriers": "holes"}, "method": {"name": "Boltzmann equation at a constant relaxation time, on HSE06's bands with spin–orbit coupling, as our own script fitted them to its levels and r²SCAN's", "program": "The DFT code and BoltzTraP2 26.3.1", "known_error": "In our tests on five undoped semimetals at 300 K, it had the wrong sign in two, and missed the measured coefficients by 8 to 79 μV/K, while it gave another, Fe₂VAl, a false gap of about 1 eV. In later tests with the DFT code on ScAs and WSi₂, whose bands overlap by over 1 eV, it had the right signs, and missed their small coefficients by up to 7 μV/K. In our tests on 16 doped crystals with gaps under 1 eV in r²SCAN, it missed 66 measured coefficients by 20 μV/K in the median, and nine in ten by under 70."}, "notes": ["BoltzTraP2 interpolated the bands from 452 k-points that symmetry leaves distinct, and misses further points near the edges by about 1 meV.", "The undoped values hang on the gap, and the coefficient above all on the assumption that electrons and holes have the same relaxation time. At 300 K they hold only for a perfect crystal, since a real one's defects can outnumber so few carriers.", "Each mass is that of one parabolic band with as many holes and the same conductivity or Seebeck coefficient. Those are of the holes alone, and count the undoped crystal's own among them.", "The values without an axis are for grains of all orientations side by side.", "While one sign of carrier conducts, the coefficient depends on how the relaxation time changes with energy, and not on its length. The second set of values has scattering in proportion to the density of states, which in doped crystals missed measurements by more, nearly always falling short, and sometimes had the wrong sign.", "Doping only moves the Fermi level in the static crystal's bands, which is crude at 10²¹ per cm³. Phonon drag and polarons are left out, and whether the crystal can be so doped or so heated isn't calculated."], "caution": "Some of these results are doubtful; see the notes after them.", "values": {"net_doping_per_cm3": [1e+18, 1e+19, 1e+20, 1e+21], "seebeck_coefficient_microvolt_per_K": {"300 K": [370, 194, 79, 24], "600 K": [212, 282, 141, 49], "900 K": [118, 170, 184, 75]}, "seebeck_coefficient_with_scattering_by_density_of_states_microvolt_per_K": {"300 K": [289, 113, 35, 2], "600 K": [289, 204, 71, 5], "900 K": [212, 200, 107, 10]}, "seebeck_coefficient_by_axis_microvolt_per_K": {"a": {"300 K": [368, 193, 78, 23], "600 K": [243, 284, 139, 47], "900 K": [143, 187, 183, 72]}, "c": {"300 K": [373, 197, 81, 28], "600 K": [114, 274, 146, 56], "900 K": [44, 116, 188, 82]}}, "conductivity_over_relaxation_time_1e18_per_ohm_m_s": {"300 K": [0.13, 1.3, 11, 63], "600 K": [0.41, 1.2, 9.8, 62], "900 K": [2.1, 2.5, 9.1, 59]}, "conductivity_over_relaxation_time_by_axis_1e18_per_ohm_m_s": {"a": {"300 K": [0.16, 1.5, 12, 72], "600 K": [0.47, 1.4, 12, 70], "900 K": [2.4, 2.8, 11, 67]}, "c": {"300 K": [0.079, 0.77, 6.7, 46], "600 K": [0.29, 0.75, 6.3, 45], "900 K": [1.6, 1.8, 6.0, 44]}}, "undoped_seebeck_coefficient_microvolt_per_K": {"300 K": 305, "600 K": 159, "900 K": 111}, "undoped_seebeck_coefficient_with_scattering_by_density_of_states_microvolt_per_K": {"300 K": 566, "600 K": 298, "900 K": 213}, "undoped_seebeck_coefficient_by_axis_microvolt_per_K": {"a": {"300 K": 374, "600 K": 198, "900 K": 136}, "c": {"300 K": 91, "600 K": 39, "900 K": 35}}, "undoped_conductivity_over_relaxation_time_1e18_per_ohm_m_s": {"300 K": 0.0044, "600 K": 0.36, "900 K": 2.1}, "undoped_conductivity_over_relaxation_time_by_axis_1e18_per_ohm_m_s": {"a": {"300 K": 0.005, "600 K": 0.41, "900 K": 2.4}, "c": {"300 K": 0.0033, "600 K": 0.27, "900 K": 1.6}}, "undoped_carriers_of_each_sign_per_cm3": {"300 K": 2.6e+16, "600 K": 2.4e+18, "900 K": 1.6e+19}, "fermi_level_below_the_valence_band_top_eV": {"300 K": [-0.04, 0.03, 0.16, 0.48], "600 K": [-0.1, -0.03, 0.13, 0.47], "900 K": [-0.07, -0.05, 0.1, 0.45]}, "conductivity_mass_in_electron_masses": {"300 K": [0.21, 0.23, 0.27, 0.45], "600 K": [0.25, 0.26, 0.29, 0.46], "900 K": [0.29, 0.29, 0.32, 0.47]}, "seebeck_mass_in_electron_masses": {"300 K": [0.38, 0.42, 0.59, 0.81], "600 K": [0.51, 0.52, 0.6, 0.82], "900 K": [0.59, 0.6, 0.64, 0.86]}, "highest_power_factor_over_relaxation_time_1e10_W_per_m_K2_s": {"300 K": 6.7, "600 K": 20, "900 K": 36}, "doping_at_that_power_factor_per_cm3": {"300 K": 7e+19, "600 K": 1e+20, "900 K": 3e+20}, "seebeck_coefficient_at_that_power_factor_microvolt_per_K": {"300 K": 96, "600 K": 128, "900 K": 124}, "with_a_coefficient_of_at_least_100_microvolt_per_K": {"highest_power_factor_over_relaxation_time_1e10_W_per_m_K2_s": {"300 K": 6.7}, "doping_at_that_power_factor_per_cm3": {"300 K": 6e+19}, "seebeck_coefficient_at_that_power_factor_microvolt_per_K": {"300 K": 101}}, "gap_of_these_bands_eV": 0.34}, "structure": {"cell": {"a": 2.672, "c": 9.495}, "sites": [["V", "4a", 0, 0, 0], ["N", "4a", 0, 0, 0.4177]], "relaxed_in": "r²SCAN", "starting_structure": "a guess, made by putting other elements into a known structure and scaling its cell"}, "ground_state": {"method": "r²SCAN", "program": "dft", "energy_above_hull_meV_per_atom": 26, "magnetic_order": "none"}, "notes_on_the_results": {"notes": ["The bands are r²SCAN's, corrected by a fit to HSE06's own levels at 78 k-points. Near the edges the fit misses a point that is left out of it by about 7 meV, on average.", "The bands have a gap of 0.34 eV, against a gap of 0.07 eV in r²SCAN with spin–orbit coupling.", "Within 0.3 eV of their top, the valence bands have maxima at a point near k = (0.31, 0, 1) (4 valleys, in one spin–orbit branch) and at a point near k = (0.31, 0, 1) (4 valleys, in one spin–orbit branch, 0.07 eV lower). Here k is in the reciprocal axes of the conventional cell. Valleys with a barrier of under 15 meV between them count as one. Where the coupling parts the spins, a valley that is named for a point may lie beside it.", "The undoped crystal's own electrons and holes change the coefficient by 10 μV/K or more up to 10¹⁹ per cm³ at 600 K and up to 10¹⁹ at 900 K, and the second set's often at heavier doping and lower temperature too. Those values hang on the gap, and on giving electrons and holes the same relaxation time.", "The highest power factor is sought among the dopings of 10¹⁷ to 10²¹ per cm³ that give the coefficient the carriers' own sign, and leave the Fermi level within 0.5 eV of the gap. At 300 K its coefficient is under 100 μV/K in size, so the carriers' own conduction of heat would leave a poor thermoelectric.", "The remaining notes are on the crystal's structure and ground state.", "The crystal lies 26 meV per atom above another structure of this formula, one from the Materials Project in space group P-6m2.", "In r²SCAN, a gap as narrow as this crystal's is often half the real one, or less."]}, "run_times": {"this_property": ["r²SCAN+SOC single point with band energies, 7 runs (4 atoms, 512 k-points): from 8 s (bands at 30 k-points) to 16 s (bands at 182 k-points) on 4 vCPUs (AMD EPYC), summing to 73 s.", "Gaussian-process model of a hybrid's correction to the bands, 3 runs: 2 s each on 4 vCPUs (AMD EPYC), summing to 6 s.", "HSE06+SOC single point with band energies, 2 runs (4 atoms, 243 k-points, light settings): 28 s (bands at 28 k-points) and 34 s (bands at 20 k-points) on 16 vCPUs (AMD EPYC).", "BoltzTraP2, band interpolation and Boltzmann transport (4 atoms, 8 bands, 452 irreducible k-points): 45 s on 4 vCPUs (AMD EPYC).", "BoltzTraP2, band interpolation and search for valleys (4 atoms, 8 bands, 452 irreducible k-points): 39 s on 4 vCPUs (AMD EPYC).", "Together these used 27 vCPU-minutes."]}}